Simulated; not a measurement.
{"formula": "LiF", "space_group": "Fm-3m", "property": "relaxed structure and ground state", "method": {"name": "BLYP", "program": "dft", "in_general": "The crystal is relaxed with density functional theory in a plane-wave PAW code, using BLYP, a GGA functional, with spin. DFT starts from a learned potential's guess (PET-MAD or PET-OMat) where that lies near the starting structure, and from the starting structure too where the guess goes far. A few collinear magnetic orders are tried wherever a moment survives, and the relaxation keeps the starting symmetry unless such an order lowers it. All this is at 0 K, for perfectly ordered crystals, without zero-point energy, spin–orbit coupling, a Hubbard U or long-range dispersion forces."}, "values": {"volume_Å3_per_atom": 8.51, "density_g_per_cm3": 2.53, "formation_energy_eV_per_atom": -3.101, "band_gap_eV": 8.9, "least_direct_gap_eV": 8.9, "magnetic_order": "none"}, "structure": {"cell": {"a": 4.083}, "sites": [["Li", "4a", 0, 0, 0], ["F", "4b", 0.5, 0.5, 0.5]], "relaxed_in": "BLYP", "starting_structure": "a measured one from the Crystallography Open Database", "before_relaxation": {"space_group": "Fm-3m", "cell": {"a": 4.028}, "sites": [["Li", "4a", 0, 0, 0], ["F", "4b", 0.5, 0.5, 0.5]]}}, "measured": ["Measured at an unlisted temperature: a = 4.028 Å (Ott, Zeitschrift für Kristallographie, 1926; COD 1010990). Cells that old were often given in kX units, and so may be 0.2% too short. The relaxed volume is 4.2% larger."], "notes_on_the_results": {"notes": ["Relaxed LiF: space group Fm-3m, 2 atoms in the primitive cell, 8.51 Å³ per atom, 2.53 g/cm³", "Neighbours: Li has 6 F at 2.04 Å [LiF₆ octahedron]. F has 6 Li at 2.04 Å. The shortest Li–Li distance is 2.89 Å.", "Formation energy: −3.101 eV per atom, from bcc Li (space group Im-3m) and F₂ molecules.", "Magnetism: no moments survive from a start with parallel spins.", "Band gap (BLYP): 8.90 eV, direct, at Γ."]}, "run_times": {"this_calculation": ["BLYP single point, 2 runs (2 atoms): 1 s (8×8×8 k-mesh, spin-polarised) and 1 s (13×13×13 k-mesh) on 4 vCPUs (Intel Xeon).", "BLYP relaxation (2 atoms, 8×8×8 k-mesh, 5 steps): 3 s on 4 vCPUs (Intel Xeon).", "BLYP single point with band energies, 2 runs (2 atoms, 8×8×8 k-mesh): 1 s (bands at 109 k-points) and 2 s (bands at 9 k-points) on 4 vCPUs (Intel Xeon).", "Together these used 32 vCPU-seconds."]}}